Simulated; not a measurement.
{"formula": "BiInS2", "space_group": "R-3m", "property": "surface energy and work function", "of": {"face": "(0 0 0 1)", "termination": "half a plane of Bi, with S at 2.76 Å beneath it as cut"}, "method": {"name": "r²SCAN+rVV10 on a slab", "program": "dft", "known_error": "In our r²SCAN tests, work functions were 0.2 eV too low on average and up to 0.7 (37 faces of 16 crystals), and five elements' mean surface energies within 21% of measurement; compounds' are untested."}, "notes": ["The surface stress is rough: in our test on one face of a metal, it went from 0.8 to 1.9 N/m with the mesh and the thickness.", "The cut leaves half of one plane on each side, and a face that ends in a whole plane can have very different values.", "The cut breaks 8.3 Bi–S (2.76 Å) bonds per nm², for the two new faces together.", "The slab is bare and stoichiometric. A learned potential (PET-OMat) chose its cut and starting positions, from which r²SCAN+rVV10 relaxed it, with its middle held. A reconstruction may have been missed, and no other thickness was tried.", "The values leave out spin–orbit coupling."], "caution": "Some of these results are doubtful; see the notes after them.", "values": {"surface_energy_J_per_m2": 1.02, "work_function_eV": 3.5, "tensile_surface_stress_averaged_over_directions_N_per_m": -0.5, "outer_atoms_move_out_from_slab_middle_A": {"Bi": -0.86}}, "structure": {"cell": {"a": 3.726, "c": 25.308}, "sites": [["Bi", "3a", 0, 0, 0], ["In", "3b", 0, 0, 0.5], ["S", "6c", 0, 0, 0.109]], "relaxed_in": "r²SCAN+rVV10", "starting_structure": "a calculated one from the Alexandria database", "slab": {"atoms": 16, "thickness_A": 16.9, "surface_cell": {"a": 3.73, "b": 6.45, "gamma": 90.0}}}, "ground_state": {"method": "r²SCAN+rVV10", "program": "dft", "energy_above_hull_meV_per_atom": 30, "magnetic_order": "none"}, "notes_on_the_results": {"notes": ["Relaxing moves Bi atoms by up to 2.0 Å, so the values are of a face that has rearranged, and may no longer end as it was cut.", "Another cut of this face gives 0.82 J/m², as the mean of its two sides.", "Another cut of this face gives 0.98 J/m², as the mean of its two sides."]}, "run_times": {"this_property": ["The learned potential PET-OMat, first guess at the structure, which DFT may not use (4 atoms): 9 s on 4 vCPUs (AMD EPYC).", "The learned potential PET-OMat, screening and relaxations of candidate slabs, 3 runs (at most 112 atoms): from 51 s (1 face) to 3.2 min (12 faces) on 16 vCPUs (AMD EPYC), summing to 5.6 min.", "r²SCAN+rVV10 relaxation in a fixed cell, 5 runs (cell with vacuum): from 4 s (8 atoms, 100 k-points, 4 steps) to 49 s (40 atoms, 25 k-points, 9 steps) on 16 vCPUs, summing to 2.6 min.", "r²SCAN+rVV10 single point, 6 runs: from 10 s (16 atoms, 135 k-points, cell with vacuum) to 99 s (40 atoms, 56 k-points, cell with vacuum) on 16 vCPUs, summing to 3.8 min.", "r²SCAN+rVV10 single point, 3 runs: from 22 s (8 atoms, 225 k-points, cell with vacuum) to 61 s (4 atoms, 2,205 k-points) on 4 vCPUs (Intel Xeon), summing to 1.9 min.", "Together these used 3.3 vCPU-hours.", "These runs were for 5 cuts of its faces together."]}}